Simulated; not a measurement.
{"formula": "VSb2O5", "space_group": "C2/c", "property": "magnetic ordering temperature, exchange couplings and magnons", "method": {"name": "r²SCAN+U (U = 1 eV on V) fit to collinear orders' energies, with a classical Monte Carlo", "program": "The DFT code and UppASD 6.0.2", "known_error": "On oxides and fluorides with a U it was mostly too low, and came within a quarter of the measured ordering temperature for 7 of 9 in our first test but only 1 of 11 in a second, where it gave 0.1 to 2 times the measured one, and it was far too high for a ferromagnetic iodide."}, "notes": ["The couplings are from the energies of collinear orders, with the relaxed crystal held. 14 runs were made, in cells of up to 32 atoms. The k-meshes have 18 to 36 points.", "The Curie–Weiss temperature is much rougher than an ordering temperature, and can have the wrong sign where couplings compete.", "A coupling's neighbours are the number of such pairs that an atom of its first site has, on average.", "With the same couplings, quantum spins S would have mean-field and Curie–Weiss temperatures (S + 1)/S times as large as these classical ones.", "With a U the couplings and magnons may still be too strong. Classical spins order too low, which can hide that in the temperature.", "The values leave out spin–orbit coupling.", "The remaining notes are on the crystal's structure and ground state.", "r²SCAN+U can choose the wrong magnetic order, or give one to a crystal that really has none.", "A U can give moments to a compound with one d electron that really has none, as it does the metal SrVO₃, and VO₂, whose ions really pair."], "caution": "Some of these results are doubtful; see the notes after them.", "values": {"neel_temperature_K": 3.0, "mean_field_temperature_K": 13, "curie_weiss_temperature_K": -13, "model_keeps_the_order": true, "magnon_bandwidth_meV": 6.5, "fastest_magnon_speed_km_per_s": 2.6, "mean_spins_with_what_they_induce_μB": {"V": 1.0}, "chief_couplings": [{"pair": "V–V", "distance_Å": 3.03, "neighbours": 2, "spins": "opposed", "J_meV": -1.72}, {"pair": "V–V", "distance_Å": 4.55, "neighbours": 2, "spins": "parallel", "J_meV": 0.15}, {"pair": "V–V", "distance_Å": 4.89, "neighbours": 2, "spins": "opposed", "J_meV": 0.01}, {"pair": "V–V", "distance_Å": 5.51, "neighbours": 2, "spins": "parallel", "J_meV": -0.13}, {"pair": "V–V", "distance_Å": 9.27, "neighbours": 2, "spins": "half opposed", "J_meV": 0.01}]}, "structure": {"cell": {"a": 18.068, "b": 4.887, "c": 5.511, "beta": 95.34}, "sites": [["V", "4e", 0, 0.1297, 0.25], ["Sb", "8f", 0.161, 0.2182, 0.6516], ["O", "4e", 0, 0.4563, 0.25], ["O", "8f", 0.0708, 0.0006, 0.0239], ["O", "8f", 0.2055, 0.09, 0.3528]], "relaxed_in": "r²SCAN+U (U = 1 eV on V)", "starting_structure": "a measured one from the Crystallography Open Database"}, "ground_state": {"method": "r²SCAN+U", "program": "dft", "energy_above_hull_meV_per_atom": 15, "magnetic_order": "antiferromagnetic"}, "notes_on_the_results": {"notes": ["They are fitted to E = −Σ J e·e over pairs of unit vectors, so a positive J favours parallel spins. There are 6 couplings, out to 9.3 Å, which take in those of longer bonds. Of the couplings, 1 is too small to tell from none, and taken as none. The fit has no separate term for one bond within that reach, at 6.74 Å, so its coupling is either missing or taken in by others. The fit misses the energies by 0.01 meV per spin, where those energies span 3.8 meV per spin.", "All of one atom's couplings add up to: V +3.48 meV. In such a sum each counts as positive where it favours this order. In the model, parallel spins lie 3.4 meV per spin above this order, with the structure held.", "This order isn't quite stable in the model, but cooling it in UppASD finds nothing that is lower by a thousandth of its energy.", "In one direction its order has next to no stiffness, since its layers or chains are hardly coupled or since couplings cancel, and a lone layer or chain of such spins never quite orders. So the Monte Carlo's figure is only an estimate: the temperature at which the order spreads across the finite sample that was simulated, or across one of its layers. Whether and where the real crystal orders would depend on its anisotropy and on quantum fluctuations, which are left out.", "The magnons are from linear spin-wave theory without anisotropy. The long waves' speed in the slowest direction couldn't be settled."]}, "run_times": {"this_property": ["r²SCAN+U single point, 12 runs (32 atoms, spin-polarised): from 9 s (18 k-points) to 24 s (25 k-points) on 16 vCPUs (AMD EPYC), summing to 2.5 min.", "r²SCAN+U single point, 2 runs (16 atoms, 36 k-points, spin-polarised): 15 to 17 s each on 4 vCPUs (AMD EPYC).", "UppASD, classical Heisenberg Monte Carlo temperature scan with the model's ground state and spin waves, 2 runs (4 spins and 20 couplings per cell, supercells of some thousands of spins): 35 to 86 s each on 16 vCPUs (AMD EPYC).", "Together these used 75 vCPU-minutes."]}}